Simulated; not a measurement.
{"material": "amorphous Ta₀.₈Tb₀.₂O₂.₃ on 4H-SiC", "family": "amorphous insulators on GaN and silicon carbide", "design": {"channel": "4H-SiC", "host": "Ta", "guest": "Tb", "share": 0.2, "nitrogen": 0}, "what": "one cell of amorphous Ta₀.₈Tb₀.₂O₂.₃", "formula": "Ta24Tb6O69", "method": "Quenched from the melt with the learned potential PET-MAD, which also gave the vibrations, and relaxed with its cell in r²SCAN (our DFT code). The gap with vibrations is from one snapshot, so its difference from the gap at rest is noisy. A gap is at Γ. It passes over one filled level for every 20 anions, and up to as many empty ones that are spread over fewer than ten atoms. The optical permittivity is from r²SCAN in VASP.", "check_against_measurements": {"summary": "Barriers for holes were compared with 18 photoemission values from three groups, mostly of simple oxides on GaN. A change of insulator within one group's values was 0.63 eV off, against 1.03 eV for predicting no change, but among the metal oxides alone it was hardly better than predicting no change. Barriers for electrons failed the same check (1.6 eV off, no better than no change), and oxynitrides, the interface's own dipole and the other properties are unchecked.", "properties": {"barrier for holes": {"bar": "missed, with an error in a change of 0.63 eV, where 0.5 was allowed and predicting no change gives 1.03", "least_change_taken_as_resolved": "0.65 eV"}}, "failed": {"barrier for electrons": "an error in a change of 1.63 eV, against a bar of 0.50 and 1.60 for predicting no change"}}, "known_limit": "Against 12 measured cases on GaN and SiC, ten of this method's conduction edges were within about 0.8 eV, as often high as low. MgO's was about 3 eV too low, and that of an oxide of Al and Ti 1.5 eV too high. So a change in the barrier for electrons between insulators was no better than predicting none. Where our DFT code holds a lanthanide's 4f shell in the core, it uses pslibrary's PAW files with an added f projector. That projector was set by agreement with VASP, so a repeat in VASP isn't wholly independent.", "caveats": ["The learned potential treated Tb as Y. DFT has Tb with its 4f shell in the core, so the edges leave out any 4f levels.", "By our own rule, a cell is partly crystallised if its cations' strongest Bragg peak is over half a perfect crystal's. Glassy ones have 0.15 to 0.4 of it, and some lie between.", "The hybrid's gaps of these glasses can miss those of real films by about 2 eV either way. Silica's is 9.9 eV against a measured 8.9 (Afanas'ev and Stesmans, 2000), and MgO's barriers on GaN are 2.3 eV for holes and 0.1 for electrons, against a measured 1.2 and 2.8 (Supardan and colleagues, 2019)."], "quench_ps": 13.8, "partly_crystallised": false, "density_g_cm3": 7.786, "optical_permittivity_zz": 4.065, "gap_ev": {"r2scan": 4.103, "hse06": 5.172, "dielectric_dependent_pbe0": 5.904, "dielectric_dependent_pbe0_with_vibrations": 5.652}, "cations": {"Ta": {"anions_around": 5.833, "median_bond_angstrom": 1.989}, "Tb": {"anions_around": 7.833, "median_bond_angstrom": 2.382}}, "largest_force_left_ev_angstrom": 0.044, "structure_from_learned_potential": {"lattice_angstrom": [[11.305, 0.0, 0.0], [0.0, 11.305, 0.0], [0.0, 0.0, 11.305]], "sites_fractional": [["O", 0.128, 0.03, 0.0297], ["O", 0.0967, 0.2926, 0.7561], ["O", 0.1212, 0.7364, 0.8421], ["Ta", 0.1662, 0.2773, 0.2346], ["Ta", 0.1544, 0.9573, 0.2049], ["O", 0.8628, 0.4997, 0.2745], ["Tb", 0.0005, 0.6333, 0.9882], ["Ta", 0.698, 0.5296, 0.6539], ["O", 0.5821, 0.2819, 0.3141], ["O", 0.1011, 0.9819, 0.7804], ["Tb", 0.5026, 0.7977, 0.5925], ["O", 0.0657, 0.3804, 0.3193], ["O", 0.9934, 0.4919, 0.8479], ["Ta", 0.6281, 0.3015, 0.0679], ["O", 0.3687, 0.6384, 0.1926], ["O", 0.1831, 0.5933, 0.0589], ["O", 0.8009, 0.71, 0.9909], ["O", 0.766, 0.4157, 0.087], ["O", 0.599, 0.0298, 0.2492], ["O", 0.1739, 0.1128, 0.2698], ["Ta", 0.8015, 0.8597, 0.9013], ["Ta", 0.2348, 0.6647, 0.7373], ["O", 0.9093, 0.1883, 0.6223], ["O", 0.3708, 0.0959, 0.9923], ["O", 0.5396, 0.4434, 0.0736], ["O", 0.77, 0.025, 0.9387], ["O", 0.7942, 0.0146, 0.3462], ["O", 0.6522, 0.265, 0.9172], ["Ta", 0.8124, 0.3007, 0.5321], ["O", 0.7798, 0.9008, 0.1158], ["Tb", 0.6696, 0.5736, 0.9939], ["O", 0.4439, 0.497, 0.383], ["Ta", 0.1713, 0.6755, 0.2093], ["O", 0.3938, 0.7375, 0.7474], ["Ta", 0.8044, 0.6016, 0.3924], ["Ta", 0.7098, 0.1547, 0.3252], ["Tb", 0.7617, 0.1541, 0.7914], ["O", 0.1708, 0.8176, 0.081], ["O", 0.0136, 0.6691, 0.1848], ["Ta", 0.1107, 0.9453, 0.6227], ["O", 0.1878, 0.3528, 0.5288], ["O", 0.5143, 0.1936, 0.1208], ["Tb", 0.9178, 0.0642, 0.0676], ["Ta", 0.8913, 0.3579, 0.1916], ["Ta", 0.4866, 0.6561, 0.3085], ["Ta", 0.1044, 0.5012, 0.4668], ["O", 0.9715, 0.5949, 0.4511], ["O", 0.1922, 0.5727, 0.347], ["O", 0.1597, 0.2611, 0.9606], ["O", 0.2574, 0.3596, 0.1315], ["O", 0.5789, 0.7894, 0.2408], ["O", 0.6964, 0.1794, 0.4924], ["O", 0.3195, 0.1497, 0.7417], ["O", 0.1725, 0.5829, 0.6038], ["O", 0.9043, 0.2312, 0.9132], ["O", 0.3427, 0.9757, 0.2011], ["Ta", 0.8203, 0.8337, 0.6269], ["Ta", 0.4689, 0.0297, 0.1228], ["O", 0.3946, 0.3395, 0.907], ["O", 0.3126, 0.2773, 0.3376], ["Tb", 0.3496, 0.5021, 0.0232], ["O", 0.2781, 0.5487, 0.8359], ["O", 0.006, 0.2297, 0.1584], ["O", 0.1399, 0.0977, 0.5576], ["O", 0.7038, 0.541, 0.8154], ["O", 0.9904, 0.4318, 0.0665], ["O", 0.97, 0.8805, 0.5605], ["O", 0.9944, 0.965, 0.2124], ["O", 0.6781, 0.8608, 0.5515], ["O", 0.7495, 0.4578, 0.4878], ["O", 0.4365, 0.9847, 0.5719], ["O", 0.5796, 0.112, 0.7341], ["O", 0.5565, 0.5912, 0.619], ["O", 0.8404, 0.2745, 0.3531], ["O", 0.9726, 0.3788, 0.5374], ["O", 0.8072, 0.7638, 0.3433], ["O", 0.5185, 0.9067, 0.0237], ["Ta", 0.1497, 0.8957, 0.9308], ["Ta", 0.0196, 0.3469, 0.916], ["O", 0.6156, 0.8249, 0.8256], ["O", 0.7888, 0.6556, 0.5754], ["O", 0.7309, 0.3482, 0.6729], ["O", 0.3126, 0.8857, 0.897], ["Ta", 0.0779, 0.2535, 0.6035], ["O", 0.7666, 0.2088, 0.1602], ["Ta", 0.7187, 0.8819, 0.2603], ["Ta", 0.4527, 0.1274, 0.6419], ["O", 0.4288, 0.7391, 0.4316], ["Ta", 0.3048, 0.2112, 0.8996], ["O", 0.4869, 0.6582, 0.9706], ["O", 0.4637, 0.2681, 0.5468], ["O", 0.1808, 0.824, 0.3026], ["O", 0.9629, 0.8815, 0.9483], ["Ta", 0.4701, 0.802, 0.8974], ["O", 0.6469, 0.5927, 0.3285], ["O", 0.808, 0.9608, 0.7347], ["O", 0.8489, 0.7524, 0.7715], ["Ta", 0.4496, 0.3369, 0.3952], ["O", 0.2194, 0.8284, 0.6225]]}, "structure_after_r2scan": {"lattice_angstrom": [[11.162, 0.24, -0.592], [0.24, 11.121, 0.321], [-0.592, 0.321, 11.044]], "sites_fractional": [["O", 0.0928, 0.0249, 0.0145], ["O", 0.1175, 0.2647, 0.8188], ["O", 0.1117, 0.7278, 0.8166], ["Ta", 0.1701, 0.2953, 0.2138], ["Ta", 0.1619, 0.964, 0.1917], ["O", 0.8293, 0.5118, 0.2369], ["Tb", 0.9814, 0.6329, 0.9625], ["Ta", 0.7469, 0.5537, 0.7143], ["O", 0.5675, 0.2631, 0.3066], ["O", 0.1094, 0.9953, 0.7619], ["Tb", 0.4919, 0.802, 0.5966], ["O", 0.0474, 0.3798, 0.2963], ["O", 0.9683, 0.4727, 0.8314], ["Ta", 0.6085, 0.2888, 0.0413], ["O", 0.3624, 0.653, 0.1841], ["O", 0.171, 0.5833, 0.0594], ["O", 0.7811, 0.7351, 0.988], ["O", 0.758, 0.3817, 0.0688], ["O", 0.5932, 0.0281, 0.2899], ["O", 0.1915, 0.1377, 0.2532], ["Ta", 0.7669, 0.8543, 0.8604], ["Ta", 0.2336, 0.6557, 0.7272], ["O", 0.9349, 0.1955, 0.6516], ["O", 0.3315, 0.0844, 0.0067], ["O", 0.5461, 0.4418, 0.0874], ["O", 0.7626, 0.0105, 0.9161], ["O", 0.7922, 0.004, 0.3948], ["O", 0.6469, 0.2607, 0.8928], ["Ta", 0.8349, 0.3192, 0.5373], ["O", 0.766, 0.9148, 0.165], ["Tb", 0.69, 0.5756, 0.0652], ["O", 0.4923, 0.5015, 0.3618], ["Ta", 0.1626, 0.6773, 0.2031], ["O", 0.3988, 0.7091, 0.7453], ["Ta", 0.8344, 0.6018, 0.3868], ["Ta", 0.7119, 0.1515, 0.3452], ["Tb", 0.7543, 0.1576, 0.7643], ["O", 0.179, 0.8231, 0.0772], ["O", 0.001, 0.6841, 0.1649], ["Ta", 0.1188, 0.9461, 0.6052], ["O", 0.2176, 0.3442, 0.594], ["O", 0.5339, 0.1505, 0.0952], ["Tb", 0.889, 0.0626, 0.0765], ["Ta", 0.8834, 0.3485, 0.1987], ["Ta", 0.4876, 0.6752, 0.3002], ["Ta", 0.1417, 0.4623, 0.4579], ["O", 0.9962, 0.5651, 0.4197], ["O", 0.2071, 0.5666, 0.3416], ["O", 0.1781, 0.3098, 0.0259], ["O", 0.3395, 0.3534, 0.1899], ["O", 0.5334, 0.8363, 0.2288], ["O", 0.718, 0.1977, 0.5163], ["O", 0.3007, 0.1669, 0.7481], ["O", 0.1839, 0.5743, 0.5876], ["O", 0.8944, 0.2205, 0.9092], ["O", 0.3403, 0.9825, 0.222], ["Ta", 0.8183, 0.8143, 0.5824], ["Ta", 0.473, 0.0009, 0.1413], ["O", 0.4119, 0.3169, 0.9429], ["O", 0.2529, 0.3406, 0.3768], ["Tb", 0.3541, 0.5057, 0.0296], ["O", 0.2739, 0.5302, 0.8376], ["O", 0.9965, 0.2384, 0.1304], ["O", 0.1464, 0.1058, 0.5438], ["O", 0.7246, 0.5408, 0.875], ["O", 0.9662, 0.4494, 0.0619], ["O", 0.9748, 0.8789, 0.5641], ["O", 0.01, 0.9933, 0.2325], ["O", 0.6602, 0.8379, 0.5033], ["O", 0.7642, 0.4635, 0.4548], ["O", 0.4056, 0.9925, 0.5779], ["O", 0.5605, 0.1267, 0.7173], ["O", 0.6045, 0.6138, 0.6436], ["O", 0.8484, 0.2714, 0.3598], ["O", 0.0084, 0.3612, 0.5372], ["O", 0.8445, 0.7787, 0.3952], ["O", 0.5096, 0.9162, 0.0041], ["Ta", 0.1224, 0.8889, 0.9141], ["Ta", 0.0028, 0.3392, 0.9384], ["O", 0.5924, 0.8373, 0.8001], ["O", 0.8338, 0.6358, 0.5689], ["O", 0.7703, 0.3792, 0.6789], ["O", 0.2954, 0.856, 0.885], ["Ta", 0.1071, 0.2354, 0.6466], ["O", 0.7602, 0.1888, 0.1743], ["Ta", 0.7042, 0.872, 0.3014], ["Ta", 0.4183, 0.1435, 0.6297], ["O", 0.4229, 0.7317, 0.4275], ["Ta", 0.2864, 0.2204, 0.9153], ["O", 0.4952, 0.6614, 0.9925], ["O", 0.4465, 0.2595, 0.5047], ["O", 0.1833, 0.8232, 0.2973], ["O", 0.9571, 0.8529, 0.9127], ["Ta", 0.4584, 0.7988, 0.8952], ["O", 0.6711, 0.672, 0.2907], ["O", 0.791, 0.94, 0.6959], ["O", 0.8199, 0.7226, 0.7502], ["Ta", 0.4331, 0.3504, 0.3497], ["O", 0.2293, 0.8223, 0.6114]]}, "run_times": ["r²SCAN and HSE06 on the channel's crystal in our DFT code (8 atoms): 8 s on 16 vCPUs (Intel Xeon).", "melt, quench and vibrations of the glass with PET-MAD, 6 runs (99 atoms): 1,181 to 1,871 s each on 4 vCPUs (AMD EPYC, Intel Xeon).", "r²SCAN relaxation of the glass in our DFT code, 6 runs (99 atoms): 230 to 489 s each on 16 vCPUs (AMD EPYC, Intel Xeon).", "levels of the glass in our DFT code, once with HSE06 and twice with dielectric-dependent PBE0, 6 runs (99 atoms): 215 to 563 s each on 16 vCPUs (AMD EPYC, Intel Xeon).", "melt and quench of the insulator on the channel with PET-MAD, 10 runs (279 atoms): 994 to 2,806 s each on 16 vCPUs (AMD EPYC).", "r²SCAN relaxation of the stack in our DFT code, 10 runs (375 atoms): 221 to 491 s each on 16 vCPUs (AMD EPYC, Intel Xeon)."]}